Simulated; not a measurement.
{"formula": "C13H12Br2N2Zn", "space_group": "P-1", "property": "electric field gradients and quadrupole couplings", "method": {"name": "r²SCAN+rVV10", "program": "dft", "known_error": "In our tests on 74 crystals, 83 quadrupole couplings of various elements lay typically 10% from the measured ones, and within 25% four times in five, though small ones can be far off."}, "notes": ["The gradients are for atoms at rest. Vzz is the tensor's principal value of largest size. A coupling is the size of eQVzz/h, for the isotope's tabulated quadrupole moment Q (Stone, IAEA, INDC(NDS)-0833, 2021). A site's number counts its element's sites in the structure's order.", "Our tests had no ²H, and no ¹⁴N in a molecule. Where water or a CH₃, NH₃ or NH₄ group turns, a measured coupling is an average, and can be far smaller."], "caution": "Some of these results are doubtful; see the notes after them.", "structure": {"cell": {"a": 7.184, "b": 7.645, "c": 13.947, "alpha": 83.8, "beta": 88.67, "gamma": 63.84}, "sites": [["N", "2i", 0.1788, 0.1059, 0.3966], ["N", "2i", 0.2413, 0.0677, 0.2072], ["H", "2i", 0.04, 0.2746, 0.5072], ["H", "2i", 0.0861, 0.4696, 0.1055], ["H", "2i", 0.2314, 1.0077, 0.6368], ["H", "2i", 0.2589, 0.7237, 0.9553], ["H", "2i", 0.2464, 0.7615, 0.1301], ["H", "2i", 0.2541, -0.0125, 0.8365], ["H", "2i", 0.2451, 0.2886, 0.8908], ["H", "2i", 0.2478, 0.4734, 0.0095], ["H", "2i", 0.3574, 0.3525, 0.1241], ["H", "2i", 0.4395, 0.7723, 0.245], ["H", "2i", 0.4545, 0.3614, 0.5854], ["H", "2i", 0.4943, 0.6842, 0.5914], ["Zn", "2i", 0.0536, 0.3084, 0.2783], ["C", "2i", 0.1516, 0.1312, 0.4897], ["C", "2i", 0.2566, 0.8538, 0.9801], ["C", "2i", 0.2524, 0.8742, 0.0775], ["C", "2i", 0.2528, 0.0035, 0.9129], ["C", "2i", 0.2445, 0.046, 0.1081], ["C", "2i", 0.2383, 0.1993, 0.0409], ["C", "2i", 0.2445, 0.1734, 0.9434], ["C", "2i", 0.2329, 0.3823, 0.072], ["C", "2i", 0.2607, 0.9818, 0.5619], ["C", "2i", 0.3174, 0.9313, 0.3708], ["C", "2i", 0.3391, 0.9152, 0.268], ["C", "2i", 0.4051, 0.8016, 0.5361], ["C", "2i", 0.4341, 0.7755, 0.439], ["Br", "2i", 0.1094, 0.5793, 0.3105], ["Br", "2i", 0.2922, 0.6072, 0.765]], "relaxed_in": "r²SCAN+rVV10", "starting_structure": "a measured one from the Crystallography Open Database"}, "values": {"sites": {"N1": {"Vzz_1e21_V_per_m2": -6.37, "asymmetry": 0.06, "isotope": "14N", "quadrupole_coupling_size_MHz": 3.15, "highest_NQR_line_MHz": 2.41}, "N2": {"Vzz_1e21_V_per_m2": -6.16, "asymmetry": 0.22, "isotope": "14N", "quadrupole_coupling_size_MHz": 3.05, "highest_NQR_line_MHz": 2.45}, "H1": {"Vzz_1e21_V_per_m2": 2.74, "asymmetry": 0.06, "isotope": "2H", "quadrupole_coupling_size_MHz": 0.189, "highest_NQR_line_MHz": 0.145}, "H2": {"Vzz_1e21_V_per_m2": 2.76, "asymmetry": 0.02, "isotope": "2H", "quadrupole_coupling_size_MHz": 0.191, "highest_NQR_line_MHz": 0.144}, "H3": {"Vzz_1e21_V_per_m2": 2.84, "asymmetry": 0.04, "isotope": "2H", "quadrupole_coupling_size_MHz": 0.196, "highest_NQR_line_MHz": 0.149}, "H4": {"Vzz_1e21_V_per_m2": 2.92, "asymmetry": 0.06, "isotope": "2H", "quadrupole_coupling_size_MHz": 0.202, "highest_NQR_line_MHz": 0.154}, "H5": {"Vzz_1e21_V_per_m2": 2.81, "asymmetry": 0.08, "isotope": "2H", "quadrupole_coupling_size_MHz": 0.194, "highest_NQR_line_MHz": 0.15}, "H6": {"Vzz_1e21_V_per_m2": 2.88, "asymmetry": 0.05, "isotope": "2H", "quadrupole_coupling_size_MHz": 0.199, "highest_NQR_line_MHz": 0.152}, "H7": {"Vzz_1e21_V_per_m2": 2.8, "asymmetry": 0.07, "isotope": "2H", "quadrupole_coupling_size_MHz": 0.194, "highest_NQR_line_MHz": 0.148}, "H8": {"Vzz_1e21_V_per_m2": 2.84, "asymmetry": 0.04, "isotope": "2H", "quadrupole_coupling_size_MHz": 0.196, "highest_NQR_line_MHz": 0.149}, "H9": {"Vzz_1e21_V_per_m2": 2.76, "asymmetry": 0.03, "isotope": "2H", "quadrupole_coupling_size_MHz": 0.191, "highest_NQR_line_MHz": 0.144}, "H10": {"Vzz_1e21_V_per_m2": 2.57, "asymmetry": 0.07, "isotope": "2H", "quadrupole_coupling_size_MHz": 0.178, "highest_NQR_line_MHz": 0.136}, "H11": {"Vzz_1e21_V_per_m2": 2.79, "asymmetry": 0.06, "isotope": "2H", "quadrupole_coupling_size_MHz": 0.193, "highest_NQR_line_MHz": 0.148}, "H12": {"Vzz_1e21_V_per_m2": 2.73, "asymmetry": 0.04, "isotope": "2H", "quadrupole_coupling_size_MHz": 0.188, "highest_NQR_line_MHz": 0.143}, "Zn": {"Vzz_1e21_V_per_m2": 4.86, "asymmetry": 0.35, "isotope": "67Zn", "quadrupole_coupling_size_MHz": 14.3, "highest_NQR_line_MHz": 4.2}, "C1": {"Vzz_1e21_V_per_m2": 3.3, "asymmetry": 0.81}, "C2": {"Vzz_1e21_V_per_m2": 2.94, "asymmetry": 0.04}, "C3": {"Vzz_1e21_V_per_m2": 2.74, "asymmetry": 0.32}, "C4": {"Vzz_1e21_V_per_m2": 3.26, "asymmetry": 0.13}, "C5": {"Vzz_1e21_V_per_m2": -2.64, "asymmetry": 0.27}, "C6": {"Vzz_1e21_V_per_m2": 2.86, "asymmetry": 0.33}, "C7": {"Vzz_1e21_V_per_m2": 2.8, "asymmetry": 0.19}, "C8": {"Vzz_1e21_V_per_m2": 0.72, "asymmetry": 0.64}, "C9": {"Vzz_1e21_V_per_m2": 3.35, "asymmetry": 0.07}, "C10": {"Vzz_1e21_V_per_m2": 2.37, "asymmetry": 0.98}, "C11": {"Vzz_1e21_V_per_m2": 3.66, "asymmetry": 0.42}, "C12": {"Vzz_1e21_V_per_m2": 4.24, "asymmetry": 0.11}, "C13": {"Vzz_1e21_V_per_m2": 3.28, "asymmetry": 0.14}, "Br1": {"Vzz_1e21_V_per_m2": 25.9, "asymmetry": 0.05, "Vzz_axis": "towards a neighbouring Zn", "isotope": "79Br", "quadrupole_coupling_size_MHz": 194, "highest_NQR_line_MHz": 96.9}, "Br2": {"Vzz_1e21_V_per_m2": 25.0, "asymmetry": 0.07, "Vzz_axis": "towards a neighbouring Zn", "isotope": "79Br", "quadrupole_coupling_size_MHz": 187, "highest_NQR_line_MHz": 93.6}}}, "ground_state": {"method": "r²SCAN+rVV10", "program": "dft", "energy_above_hull_meV_per_atom": 185, "magnetic_order": "none"}, "notes_on_the_results": {"notes": ["By Löwdin's projections, Br1's p orbital along the axis of Vzz holds 1.77 electrons, and the two across it 1.96 each on average; Br2's p orbital along the axis of Vzz holds 1.77 electrons, and the two across it 1.95 each on average. These counts move charge from anions to cations, so they compare only between sites with like neighbours, and to about 0.03 electron. In our tests an imbalance of under 0.2 electron followed the gradient poorly.", "Where the asymmetry is near 1, Vzz's sign and axis say little.", "The remaining notes are on the crystal's structure and ground state.", "In our tests on crystals of molecules, so narrow a gap in r²SCAN+rVV10 was typically 25 to 40% narrower than HSE06's, which may itself be too narrow."]}, "run_times": {"this_property": ["r²SCAN+rVV10 single point with electric field gradients (60 atoms, 72 k-points): 42 s on 16 vCPUs (Intel Xeon).", "r²SCAN+rVV10 single point (60 atoms, 72 k-points): 60 s on 16 vCPUs (Intel Xeon).", "Together these used 27 vCPU-minutes."]}}